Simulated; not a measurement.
{"formula": "Mg2Au4Zn", "space_group": "C2/m", "property": "Bader charges", "method": {"name": "r²SCAN, with Bader's analysis of the density", "program": "our DFT code", "known_error": "In our tests on over 100 crystals, our DFT code's and VASP's mean charges of an element differed by 0.01 e in the median, and by about 0.3 e at most, in perchlorates, where our DFT code's match a calculation with all the electrons."}, "notes": ["Sites are numbered by element in the order of the structure's list, and are given only where an element's atoms differ by 0.05 e or more.", "A Bader charge is not an oxidation state: in a salt it's usually smaller, and in an alloy it also counts how the atoms share the space.", "Our own script averages the atoms' charges, and gives any maximum of the density on a bond between two like atoms of a non-metal or metalloid to those atoms.", "Electrons between the atoms, as in an electride, count as an atom's unless the density has a maximum there.", "The values leave out spin–orbit coupling."], "structure": {"cell": {"a": 7.517, "b": 4.78, "c": 7.252, "beta": 97.35}, "sites": [["Mg", "4i", 0.2687, 0, 0.7235], ["Au", "4i", 0.1, 0, 0.3599], ["Au", "4i", 0.3645, 0, 0.1194], ["Zn", "2a", 0, 0, 0]], "relaxed_in": "r²SCAN", "starting_structure": "a calculated one from the Alexandria database"}, "values": {"mean_charges_e": {"Mg": 1.62, "Au": -0.94, "Zn": 0.51}, "charges_of_unlike_sites_e": {"Au1": -1.0, "Au2": -0.88}, "mean_basin_volumes_Å3": {"Mg": 5.9, "Au": 26.3, "Zn": 12.2}}, "ground_state": {"method": "r²SCAN", "program": "our DFT code", "energy_above_hull_meV_per_atom": 85, "magnetic_order": "none"}, "run_times": {"this_property": ["Our DFT code, r²SCAN single point with Bader charges (7 atoms, 675 k-points): 55 s on 4 vCPUs (Intel Xeon)."]}}